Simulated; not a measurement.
{"formula": "CoNi5Pt6", "space_group": "Cmmm", "property": "Bader charges", "method": {"name": "r²SCAN, with Bader's analysis of the density", "program": "our DFT code", "known_error": "In our tests on over 100 crystals, our DFT code's and VASP's mean charges of an element differed by 0.01 e in the median, and by about 0.3 e at most, in perchlorates, where our DFT code's match a calculation with all the electrons."}, "notes": ["A Bader charge is not an oxidation state: in a salt it's usually smaller, and in an alloy it also counts how the atoms share the space.", "Our own script averages the atoms' charges, and gives any maximum of the density on a bond between two like atoms of a non-metal or metalloid to those atoms.", "Electrons between the atoms, as in an electride, count as an atom's unless the density has a maximum there.", "The values leave out spin–orbit coupling.", "The remaining notes are on the crystal's structure and ground state.", "r²SCAN can give a metal moments that are too large, or that the real one lacks, and can choose the wrong order."], "values": {"mean_charges_e": {"Co": 0.67, "Ni": 0.42, "Pt": -0.46}, "mean_basin_volumes_Å3": {"Co": 9.7, "Ni": 9.9, "Pt": 16.5}}, "structure": {"cell": {"a": 3.841, "b": 11.526, "c": 7.145}, "sites": [["Co", "2a", 0, 0, 0], ["Ni", "2d", 0, 0, 0.5], ["Ni", "4i", 0, 0.3342, 0], ["Ni", "4j", 0, 0.3333, 0.5], ["Pt", "4l", 0, 0.5, 0.2505], ["Pt", "8n", 0, 0.1673, 0.2501]], "relaxed_in": "r²SCAN", "starting_structure": "a calculated one from the Alexandria database"}, "ground_state": {"method": "r²SCAN", "program": "our DFT code", "energy_above_hull_meV_per_atom": 0, "magnetic_order": "ferromagnetic"}, "run_times": {"this_property": ["Our DFT code, r²SCAN single point with Bader charges (12 atoms, 540 k-points, spin-polarised): 90 s on 16 vCPUs (Intel Xeon)."]}}